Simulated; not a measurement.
{"series": "Cr in place of Al at the dislocations of AlP", "what_changes": "the dislocation", "about": "These values are gathered from the members' own records, and the series may have further members that aren't given here. A pair of members is compared in the methods that have both. The methods disagree on it if two put it in opposite orders, each by more than any stated margin, and it's otherwise too close to tell if one is within that margin. Signs are counted likewise. A percentage is null where the mean size is within the margin. Agreement between methods doesn't show that they're right.", "quantities": [{"quantity": "the binding energy at the best place found, with the Fermi level at mid-gap unless a note says otherwise, in eV (positive for attraction)", "methods_and_checks": ["Plane-wave PAW DFT, on periodic arrays of dislocations 1 to 4 nm apart. r²SCAN relaxed the structures, and the other methods are single points. This kind of calculation missed its small check against measurements. In Si, r²SCAN binds neutral O 44% and neutral B 90% more strongly than measured, and neutral Au 53% more weakly, though measurements average over sites. A weaker check of sites, mostly against images of nitride alloys, passed with 9 of 10: in eight cases in GaN, AlN and diamond (four from one experiment) r²SCAN puts the solute on the observed side of the core, as its size alone would, and in GaN it picks the dislocation that gathers more Al, but not the one that gathers more Mg. Binding energies in other hosts, and the charge levels, are unchecked."], "members": [{"member": "30° Shockley partial (Al core)", "note": "Its charge is +1 at the core and 0 in the perfect crystal. Its Fermi level is 55% of the way up the gap. In HSE06 the clean cell would itself take up charge at that Fermi level, so the neutral line isn't the true reference there. Its record lists other doubts.", "r²SCAN": 0.89, "HSE06": 1.17, "dielectric-dependent r²SCAN hybrid": 1.1}, {"member": "30° Shockley partial (P core)", "note": "Its charge is −1 at the core and 0 in the perfect crystal. In r²SCAN the clean cell would itself take up charge at that Fermi level, so the neutral line isn't the true reference there. Its record lists other doubts.", "r²SCAN": 0.8, "HSE06": 0.99, "dielectric-dependent r²SCAN hybrid": 0.96}], "agreement": {"margin": 0.03, "all methods": {"on_each_member's_sign": {"agree": 2, "disagree": 0}, "on_each_pair's_order": {"agree": 1, "disagree": 0}}, "HSE06 against r²SCAN": {"on_each_member's_sign": {"agree": 2, "disagree": 0}, "on_each_pair's_order": {"agree": 1, "disagree": 0}, "mean_difference": 0.235, "mean_absolute_difference_as_percent_of_the_mean_size": 27.8, "mean_absolute_difference_in_changes_between_members_as_percent_of_their_mean_size": 100.0}, "dielectric-dependent r²SCAN hybrid against r²SCAN": {"on_each_member's_sign": {"agree": 2, "disagree": 0}, "on_each_pair's_order": {"agree": 1, "disagree": 0}, "mean_difference": 0.185, "mean_absolute_difference_as_percent_of_the_mean_size": 21.9, "mean_absolute_difference_in_changes_between_members_as_percent_of_their_mean_size": 55.6}}}]}